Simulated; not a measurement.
{"formula": "BaHfSe3", "space_group": "P-1", "property": "infrared spectrum", "method": {"name": "r²SCAN+rVV10, from the harmonic vibrations at Γ and the Born charges, with the response to a field in r²SCAN", "program": "dft", "known_error": "In our tests of r²SCAN on 200 measured infrared and Raman lines of 41 crystals, half of the frequencies were within 1.6% and nine in ten within 7%, soft ones worst, but no intensity was compared with a measurement."}, "notes": ["By symmetry, the optical modes are 12Ag, seen in Raman spectra alone; and 15Au, seen in infrared spectra alone.", "Only a few kinds of bond are examined in naming a mode's motion, so it may also stretch others.", "The lines are at their harmonic, transverse frequencies. Stability away from Γ wasn't calculated. Intensities are areas, averaged over directions and for a mole of the formula as it's written. A relative one has the largest as 100, and is null where symmetry forbids the line. Only the main shares of the kinetic energy are given.", "The remaining notes are on the crystal's structure and ground state.", "The ground state's two gaps alone don't show whether spin–orbit coupling has inverted the bands.", "With spin–orbit coupling a gap in r²SCAN+rVV10 is usually too narrow, unless the bands are inverted, so it needn't be nearer the real one than the gap without."], "caution": "Some of these results are doubtful; see the notes after them.", "structure": {"cell": {"a": 6.475, "b": 7.171, "c": 7.162, "alpha": 60.03, "beta": 80.44, "gamma": 89.01}, "sites": [["Ba", "2i", 0.2334, 0.6599, 0.6715], ["Hf", "1a", 0, 0, 0], ["Hf", "1d", 0.5, 0, 0], ["Se", "2i", 0.2118, 0.148, 0.1935], ["Se", "2i", 0.2265, 0.6579, 0.1565], ["Se", "2i", 0.3099, 0.188, 0.6546]], "relaxed_in": "r²SCAN+rVV10", "starting_structure": "a calculated one from the Alexandria database"}, "values": {"infrared_active_lines": 15, "strongest_line_cm-1": null}, "ground_state": {"method": "r²SCAN+rVV10", "program": "dft", "energy_above_hull_meV_per_atom": 43, "magnetic_order": "none"}, "notes_on_the_results": {"notes": ["Those differ slightly, which adds to the error of any difference between the runs, and can by itself fail a check.", "In r²SCAN+rVV10 the least direct gap is only 0.28 eV, under our limit of 0.3 eV, below which the response to a field may not be converged. So the spectrum's numbers are only as calculated, and none but the number of lines counts as a value.", "The Born charges, as means over directions and each element's atoms, are 3.11 for Ba, 5.91 for Hf and −3.01 for Se. A line's dipole needn't follow from the mean Born charges, since their principal values run from 3.71 to 9.70 for Hf and from −4.52 to −1.47 for Se.", "Spin–orbit coupling more than halves the gap in r²SCAN+rVV10, so these values, which leave it out, may be far off.", "The remaining notes are on the crystal's structure and ground state.", "The crystal lies 43 meV per atom above another structure of this formula, one from our own calculations in space group Pnma.", "In r²SCAN+rVV10, a gap as narrow as this crystal's is often half the real one, or less."]}, "run_times": {"this_property": ["r²SCAN+rVV10 finite-difference Γ-point phonons with their ground state (10 atoms, 150 k-points): 4.8 min on 16 vCPUs (AMD EPYC).", "r²SCAN DFPT permittivity and Born charges with their ground state (10 atoms, 150 k-points, 800-point k-mesh for the field's response in a reduced basis): 14 min on 16 vCPUs (AMD EPYC).", "r²SCAN DFPT permittivity and Born charges with their ground state (10 atoms, 630 k-points, further k-points of its own for the field's response): 5.6 min on 16 vCPUs (AMD EPYC).", "Together these used 6.5 vCPU-hours."]}}